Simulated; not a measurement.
{"formula": "MgCrP2O7", "space_group": "P-1", "property": "band gap and magnetic moments under pressure", "method": {"name": "r²SCAN+U (U = 1 eV on Cr), from cells of slightly less and more volume with the shape and atoms relaxed, at 0 K", "program": "dft", "known_error": "In our tests of r²SCAN on nine mostly stiff crystals without moments, the gap's dE/d ln V was on average 1.0 eV from the measured one and its dE/dP 7 meV per GPa, though a soft crystal's error per GPa can be many times that, and those tests say nothing of a magnet's slopes."}, "notes": ["The remaining notes are on the crystal's structure and ground state.", "In our tests on oxides, the gap in r²SCAN with a U missed measured ones by 0.5 eV on average, and was about as often too wide as too narrow.", "r²SCAN+U can choose the wrong magnetic order, or give one to a crystal that really has none."], "caution": "Some of these results are doubtful; see the notes after them.", "structure": {"cell": {"a": 6.268, "b": 6.345, "c": 7.19, "alpha": 69.78, "beta": 74.92, "gamma": 81.34}, "sites": [["Mg", "2i", 0.0658, 0.2118, 0.3077], ["Cr", "2i", 0.3218, 0.409, 0.7234], ["P", "2i", 0.1691, 0.7107, 0.2659], ["P", "2i", 0.3877, 0.8635, 0.8201], ["O", "2i", 0.0094, 0.5575, 0.2537], ["O", "2i", 0.0551, 0.8694, 0.3852], ["O", "2i", 0.2462, 0.7183, 0.7716], ["O", "2i", 0.256, 0.8755, 0.0446], ["O", "2i", 0.3743, 0.1051, 0.6884], ["O", "2i", 0.3548, 0.564, 0.3537], ["O", "2i", 0.3825, 0.2387, 0.1619]], "relaxed_in": "r²SCAN+U (U = 1 eV on Cr)", "starting_structure": "a calculated one from the Materials Project"}, "values": {"gap_slope_with_pressure_meV_per_GPa": null, "gap_slope_with_log_volume_eV": null, "least_direct_gap_slope_with_log_volume_eV": 2.88, "log_moment_slope_with_log_volume": 0.03, "hydrostatic_bulk_modulus_GPa": 49.4}, "ground_state": {"method": "r²SCAN+U", "program": "dft", "energy_above_hull_meV_per_atom": 41, "band_gap_eV": 2.81, "magnetic_order": "antiferromagnetic"}, "notes_on_the_results": {"notes": ["With 2% less and more volume (steps of 0.02 in ln V), and the shape and atoms relaxed, in the same magnetic order, the pressure changes by +1.02 and −0.95 GPa, which is a bulk modulus of 49.4 GPa. Each 1% of volume changes a by 0.14%, b by 0.18% and c by 0.56%, and the angles too.", "The r²SCAN+U gap changes by −63 meV when squeezed and by +54 meV when stretched. Those make no single slope, as the bottom of the conduction bands moves to another k-point when stretched. The squeezed side alone gives a dE/d ln V of 3.14 eV and the stretched side 2.70, and neither counts as a result.", "The least direct gap changes by −61 meV when squeezed and by +54 meV when stretched, so its dE/d ln V is 2.88 eV and its dE/dP is −58.4 meV per GPa.", "The integral of the spin density's size, which is 0.37 μB per atom, changes by −0.07% when squeezed and by +0.06% when stretched, so d ln m/d ln V is 0.03.", "The remaining notes are on the crystal's structure and ground state.", "Another structure of this formula, one from the Materials Project in space group P-1 too but with its atoms arranged differently, lies 30 meV per atom below the crystal."]}, "run_times": {"this_property": ["r²SCAN+U relaxation in a fixed cell, 9 runs (22 atoms, 168 k-points, spin-polarised): from 77 s (5 steps) to 3.2 min (8 steps) on 16 vCPUs (AMD EPYC), summing to 23 min.", "r²SCAN+U single point with band energies, 3 runs (22 atoms, 168 k-points, bands at 95 k-points, spin-polarised): 55 to 60 s each on 16 vCPUs (AMD EPYC), summing to 2.9 min.", "Together these used 6.8 vCPU-hours."]}}